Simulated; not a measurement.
{"formula": "SrRuF6", "space_group": "C2", "property": "band gap", "method": {"name": "HSE06, without phonons or spin–orbit coupling", "program": "dft", "known_error": "In our one test on a magnet of a 4d or 5d metal HSE06's gap was about 2 eV wider than the measured one, and in 44 magnetic insulators of 3d metals it missed by 0.7 eV on average."}, "notes": ["Whether the gap is direct is judged in the zone of the magnetic cell, which is twice as large as the crystal's primitive cell and folds its bands.", "Excitations within a partly filled d shell can absorb light far below this gap.", "The remaining notes are on the crystal's structure and ground state.", "r²SCAN can choose the wrong magnetic order, or give one to a crystal that really has none."], "caution": "The crystal's structure or ground state is in some doubt; see the notes after the results.", "structure": {"cell": {"a": 11.411, "b": 8.529, "c": 5.687, "beta": 115.77}, "sites": [["Sr", "2a", 0, 0, 0], ["Sr", "2b", 0, 0.3861, 0.5], ["Ru", "4c", 0.2483, 0.2873, 0.2867], ["F", "4c", 0.1223, 0.2454, 0.9233], ["F", "4c", 0.1316, 0.1698, 0.3954], ["F", "4c", 0.1368, 0.8258, 0.3529], ["F", "4c", 0.1416, 0.4585, 0.2753], ["F", "4c", 0.1458, 0.9115, 0.8261], ["F", "4c", 0.1536, 0.6078, 0.7143]], "relaxed_in": "r²SCAN", "starting_structure": "a calculated one from the Alexandria database"}, "values": {"band_gap_eV": 2.62, "gap_type": "direct", "least_direct_gap_eV": 2.62}, "ground_state": {"method": "r²SCAN", "program": "dft", "energy_above_hull_meV_per_atom": 0, "band_gap_eV": 0.77, "magnetic_order": "antiferromagnetic", "kind_of_order_is_decided_in_this_method": false}, "notes_on_the_results": {"notes": ["The remaining notes are on the crystal's structure and ground state.", "The crystal's relaxation began in space group P312 with 8 atoms in the primitive cell, and didn't keep that symmetry.", "The magnetic order is undecided, since the lowest states are too close to rank with confidence.", "The gap depends on the order: in r²SCAN and on the same k-points, another state, with a net moment of 2.0 μB per formula unit, has a gap that is 0.06 eV narrower.", "The ground state leaves out spin–orbit coupling, which is strong on Ru, and can change or remove the moments, and with them the order and any gap."]}, "run_times": {"this_property": ["HSE06 single point with band energies (32 atoms, 16 k-points, bands at 6 k-points, spin-polarised): 3.5 min on 16 vCPUs (AMD EPYC)."]}}